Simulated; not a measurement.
{"material": "I4/mmm TiAl₃(001) on P4/mmm MnPt(110)", "family": "joints between two conductors", "design": {"substrate": "MnPt", "film": "TiAl3", "fit": 1}, "method": "One abrupt interface between two stoichiometric slabs in vacuum, at 0 K, with the film strained to the substrate. Indices are on the axes of each space group's standard setting. Each crystal was relaxed beforehand in r²SCAN+rVV10 in VASP. The learned potential PET-MAD ranked its faces and endings, and with D3 chose the arrangement, and but for magnetic metals and some other magnets set the film's thinning and inner displacements and each slab's far face, which DFT holds as they are. r²SCAN+rVV10 in our DFT code (PAW, 480 eV, dipole correction) relaxed up to 6 Å on each side of the interface, and the same atoms of each slab alone, for up to three pairs of endings. The values are those of the pair with the highest work of separation less the cost of its two cuts, which is the potential's less what the bare slabs gain in DFT.", "check_against_measurements": {"summary": "The works were compared with published values for 30 pairs. The 6 pairs of solid elements, whose values rest on estimated surface energies, were 0.27 J/m² off (root mean square), but the 24 of a metal on a carbide, nitride or boride, mostly measured as liquid drops and then raised by 28% (the median by which the solid metals' calculated surface energies exceed their liquids' measured surface tensions), were 1.3 J/m² too high on average, and their differences hardly beat predicting none (1.15 against 1.26 J/m²). The work functions of 41 faces, nearly all of elements, were 0.31 eV off, and 0.11 eV too low on average. Works between other compounds, and the distance, are unchecked. About a fifth of the library was added after this comparison: most of its magnets, ordered alloys and semimetals, every crystal of over 24 atoms, and those with Pr, Nd or a noble gas.", "properties": {"work of separation": {"bar": "missed, with an error in a change of 1.18 J/m², against a bar of 0.45 and 1.44 for predicting no change", "least_change_taken_as_resolved": "1.45 J/m²"}, "contact potential": {"bar": "missed, with an error in a change of 0.41 eV, against a bar of 0.30 and 0.82 for predicting no change", "least_change_taken_as_resolved": "0.45 eV"}}}, "warnings": ["r²SCAN often makes a magnetic metal's moments too large, as it may MnPt's.", "Nothing tests how far the two crystals would react in time, or whether this interface could be grown. Other faces, endings or oxygen contents can give very different values."], "substrate": {"formula": "MnPt", "space_group": "P4/mmm", "lattice_lengths_A": [2.826, 2.826, 3.649], "face": "(110)", "cells_in_the_ending": 1, "outer_planes_before_relaxing": "MnPt, MnPt at 2.0 Å", "on_the_relaxed_bare_face": "each element's outermost atom lies at a depth of 0.0 Å for Mn and 0.2 Å for Pt", "bare_work_function_eV": 4.59}, "film": {"formula": "TiAl3", "space_group": "I4/mmm", "lattice_lengths_A": [3.816, 3.816, 8.548], "face": "(001)", "cells_in_the_ending": 1, "outer_planes_before_relaxing": "Al₂, TiAl at 2.1 Å", "on_the_relaxed_bare_face": "each element's outermost atom lies at a depth of 0.0 Å for Al and 2.0 Å for Ti", "note": "The lattice lengths are the unstrained crystal's, and the bare levels the strained film's.", "bare_work_function_eV": 4.21}, "fit": "1 cell of TiAl₃(001) on 1 of MnPt(110), with [010] along [001], in 14.6 Å² and 24 atoms; the film is strained by +4.7% and −4.4% in the plane and +0.6% along its normal", "values": {"work_of_separation_J_per_m2": 4.83, "shortest_distance_across_A": 2.59, "contact_potential_eV": -0.37}, "standard_errors": {"work_of_separation_J_per_m2": 0.05, "contact_potential_eV": 0.06, "shortest_distance_across_A": 0.02}, "definitions": {"work_of_separation_J_per_m2": "The energy to part the interface into two relaxed slabs, with the film still strained.", "shortest_distance_across_A": "The shortest distance between an atom of the substrate and one of the film.", "contact_potential_eV": "The film's work function less the substrate's, on the bare faces that join.", "standard_errors": "Rough allowances for tied endings, a field in a slab, charge in r²SCAN's bands or a semimetal's gap on the k-mesh. They aren't statistical, and leave out the method's own error."}, "search": ["the learned potential PET-MAD, with D3's dispersion, relaxed 32 placings of 2 pairs of endings, and has a work of separation of 5.57 J/m² for this one", "MnPt ends, before relaxing and in one cell of its face, in MnPt, MnPt at 2.0 Å", "TiAl₃ ends, before relaxing and in one cell of its face, in Al₂, TiAl at 2.1 Å", "MnPt's (110) is (100) on the fcc-like axes that are often used for it", "the potential has no spin, and was given V in place of Mn", "in the search, magnetic MnPt kept its bulk's structure throughout"], "other_endings": ["in the same DFT with TiAl₃ ending in TiAl, Al₂ at 2.1 Å, which ranks 0.07 J/m² behind: contact potential −0.24 eV and work of separation 4.73 J/m², with a bare work function of 4.34 eV for TiAl₃ and Al–Pt nearest across (its joined cell's furthest atom, of Al, moved 0.11 Å)", "another pair of endings ties with the first, in this ranking or in the potential's alone, so its values could have come first"], "bonding": "shortest distance across 2.59 Å (Al–Pt, the film's atom first); contacts within 1.17 times their covalent radii and 0.7 Å of both atoms' shortest: Al–Pt 27.4 per nm² at 2.59–2.70 Å, Al–Mn 27.4 per nm² at 2.70–2.83 Å", "magnetism": ["bulk MnPt is antiferromagnetic, with 4.0 µB on Mn, which came lowest from 6 collinear starts in VASP's r²SCAN before it was relaxed, by 72 meV for each magnetic atom; longer and non-collinear orders weren't tried, and the real crystal's may differ", "in our DFT code's spheres, which differ from VASP's, its magnetic atoms nearest the interface have 3.9 µB on Mn, against 4.2 µB on Mn at the bare face; inside the slab they have 4.0 µB on Mn", "MnPt's cells are counted as magnetic ones, and its slab's moments needn't cancel", "with spins started as in the bulk, the joined cell has 1.5 µB, and its parts 0.0"], "moments_of_the_structures_atoms_bohr_magnetons": [-0.03, -4.23, 4.04, -0.01, 0.01, -4.02, 3.99, 0.01, 0.06, -3.96, 3.88, 0.1, 0.86, 0.03, 0.01, 0.01, 0.1, -0.0, 0.0, 0.0, 0.12, -0.0, -0.02, -0.01], "structure": {"cell_A": [[3.649, 0.0, 0.0], [0.0, 3.996, 0.0], [0.0, 0.0, 35.84]], "symbols": "Pt Mn Mn Pt Pt Mn Mn Pt Pt Mn Mn Pt Ti Al Al Al Ti Al Al Al Ti Al Al Al", "substrate_atoms": 12, "positions_from_the_learned_potential_A": [[1.82, 0.0, 6.69], [0.0, 2.0, 6.69], [0.0, 0.0, 8.69], [1.82, 2.0, 8.69], [1.82, 0.0, 10.68], [0.0, 2.0, 10.68], [0.0, 0.0, 12.68], [1.82, 2.0, 12.68], [1.82, 0.0, 14.68], [0.0, 2.0, 14.68], [0.0, 0.0, 16.68], [1.82, 2.0, 16.68], [3.65, 3.99, 29.05], [1.82, 1.99, 29.15], [1.82, 0.0, 27.0], [0.0, 2.0, 26.98], [1.83, 2.0, 24.78], [0.0, 0.0, 24.84], [0.0, 2.0, 22.69], [1.82, 0.0, 22.66], [0.0, 4.0, 20.47], [1.83, 2.0, 20.62], [1.83, 0.0, 18.51], [0.0, 2.0, 18.48]], "relaxed_positions_A": [[1.82, 0.0, 6.69], [0.0, 2.0, 6.69], [0.0, 0.0, 8.69], [1.82, 2.0, 8.69], [1.82, 0.0, 10.68], [0.0, 2.0, 10.68], [-0.0, 0.0, 12.66], [1.82, 2.0, 12.67], [1.82, 0.0, 14.64], [-0.0, 2.0, 14.67], [-0.0, 0.0, 16.55], [1.82, 2.0, 16.73], [3.64, 3.99, 29.13], [1.82, 2.0, 29.23], [1.82, 0.0, 27.08], [-0.0, 2.0, 27.06], [1.82, 2.0, 24.86], [-0.0, 0.0, 24.93], [-0.0, 2.0, 22.76], [1.82, 0.0, 22.74], [-0.0, 4.0, 20.58], [1.82, 2.0, 20.69], [1.82, 0.0, 18.54], [-0.0, 2.0, 18.56]], "largest_force_eV_per_A": 0.034}, "run_times": ["structure search with the learned potential PET-MAD and D3 (24 atoms): 90 s on 16 vCPUs (AMD EPYC).", "r²SCAN+rVV10 relaxation of a slab in our DFT code, 5 runs (12 to 24 atoms): 34 to 185 s each on 16 vCPUs (AMD EPYC, Intel Xeon).", "r²SCAN+rVV10 single point of a slab in our DFT code, 5 runs (12 to 24 atoms): 6 to 63 s each on 16 vCPUs (AMD EPYC)."]}